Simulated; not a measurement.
{"formula": "AgPdBr3", "space_group": "P-1", "property": "spin–orbit splittings at the band edges", "method": {"name": "r²SCAN with spin–orbit coupling", "program": "dft", "known_error": "In our tests on 11 semiconductors with no atom heavier than tellurium, r²SCAN's split-off energies were typically 5% under the measured ones (in Carrier and Wei, arXiv:cond-mat/0403409), while its gaps are usually too narrow, and its spin splittings have had only one test against measurement (Sakano et al., arXiv:1205.3005)."}, "notes": ["The bands, and so the gap, were made self-consistent with spin–orbit coupling, with no atom moved.", "The crystal has an inversion, which with time reversal keeps every level twofold, so no band's spins are split.", "Coordinates of k are in the reciprocal axes of the conventional cell.", "The remaining notes are on the crystal's structure and ground state.", "r²SCAN+rVV10 puts Cu's and Ag's filled d levels too high, so such a compound's gap is typically 1 to 2 eV too narrow, and can close."], "structure": {"cell": {"a": 4.625, "b": 6.986, "c": 9.143, "alpha": 112.74, "beta": 97.28, "gamma": 99.13}, "sites": [["Ag", "2i", 0.2121, 0.4221, 0.3938], ["Pd", "2i", 0.1888, 0.5143, 0.8446], ["Br", "2i", -0.0071, 0.7578, 0.0618], ["Br", "2i", 0.3597, 0.2562, 0.6239], ["Br", "2i", 0.3525, 0.8001, 0.7609]], "relaxed_in": "r²SCAN+rVV10", "starting_structure": "a calculated one from the Alexandria database"}, "values": {"r²SCAN_gap_without_the_coupling_eV": 1.22, "r²SCAN_gap_with_the_coupling_eV": 1.2, "valence_top_at": "near k = (0.08, 0.5, −0.17)", "conduction_bottom_at": "zone-boundary point k = (0.5, −0.5, 0.5)", "valence_spin_splitting_meV": 0, "valence_spin_splitting_coefficient_α_eV_Å": 0, "conduction_spin_splitting_meV": 0, "conduction_spin_splitting_coefficient_α_eV_Å": 0}, "ground_state": {"method": "r²SCAN+rVV10", "program": "dft", "energy_above_hull_meV_per_atom": 29, "magnetic_order": "none"}, "notes_on_the_results": {"notes": ["Without the coupling, neither edge is a threefold level that lies clear of the other bands, so no split-off energy is given."]}, "run_times": {"this_property": ["r²SCAN single point (10 atoms, 45 k-points): 16 s on 4 vCPUs (Intel Xeon).", "r²SCAN single point (10 atoms, 160 k-points): 10 s on 16 vCPUs (Intel Xeon).", "r²SCAN single point with band energies, 2 runs (10 atoms, 45 k-points): 9 s (bands at 141 k-points) and 19 s (bands at 107 k-points) on 16 vCPUs (Intel Xeon).", "r²SCAN single point with band energies (10 atoms, 45 k-points, bands at 15 k-points): 20 s on 4 vCPUs (Intel Xeon).", "r²SCAN+SOC single point with band energies (10 atoms, 45 k-points, with a search for the band edges over many further k-points): 10 s on 16 vCPUs (AMD EPYC).", "Together these used 15 vCPU-minutes."]}}